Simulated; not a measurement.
{"material": "amorphous SiO₂/largely crystalline HfO₂ with an oxide layer of 75% Th and 25% Mg", "family": "dipole layers between amorphous silica and largely crystalline hafnia", "design": {"dopant": "Th", "codopant": "Mg", "share": 25}, "added_cations_1e14_per_cm2": {"Mg": 1.81, "Th": 5.44}, "method": "Learned potentials made this structure. NEP89 quenched the two films, and PET-MAD relaxed them, and then, with every mass set to 25 u, melted the middle of the stack at 5000 K, held it at 3200 K for 4.5 ps, cooled it to 1400 K in 9 ps and then to 100 K, and relaxed it. r²SCAN at 500 eV (PAW, Γ point, dipole correction) then relaxed it for up to 12 steps, towards 0.12 eV/Å. Atoms tagged 0 stayed where the potentials put them, and those tagged 2 moved as one body. The undoped stacks' and crystalline oxides' values were calculated beforehand in the DFT code, with the same PAW files. A threshold shift is the vacuum step of a blank, which is the same stack with a layer of HfO₂, less this stack's.", "check_against_measurements": "This method missed its check: for six elements, differences between mean shifts were 0.32 V off, where 0.25 was allowed and predicting no change gives 0.44. That supports a large change's direction, and not its size. The other quantities are unchecked. No measured shift was compared for Th.", "limits": "There is no silicon channel, gate metal or fixed charge, and the layer was put at the interface by hand. The potentials have no explicit long-range electrostatics. PET-MAD's energies favour large dipoles more than r²SCAN's do, so it probably exaggerates differences between layers. The slab's free faces can set its gap. The melt's height is fixed by an assumed volume for each oxide, which the added thickness mostly repeats.", "note": "This is one small glass. Its step scatters from glass to glass by 0.6 to 1.2 V, depending on the layer, so only the mean of many is a prediction. A state's shares are as the DFT code divides it among the atoms, and another division would give other shares.", "zero_of_the_shifts": "The blank only adds HfO₂ to HfO₂, which should shift nothing, yet its vacuum step lies 0.26 ± 0.05 V from that of the stack with no layer, for an unknown cause. So the zero of these shifts is unsure by about that much, and those from the blank were mostly more negative than the measured ones.", "threshold_shift_of_all_cells_V": {"mean": -0.426, "standard_error": 0.066, "cells": 126, "mean_from_the_stack_with_no_layer": -0.151}, "r2SCAN": {"vacuum_step_hafnia_less_silica_eV": 0.703, "slab_gap_eV": 3.462, "highest_filled_state_shares": {"O": 0.96, "Si": 0.0, "Hf": 0.04, "Th": 0.0, "Mg": 0.0}, "lowest_empty_state_shares": {"O": 0.7, "Si": 0.29, "Hf": 0.0, "Th": 0.01, "Mg": 0.0}, "threshold_shift_V": -1.979, "largest_force_left_eV_per_angstrom": 0.15, "dopants": {"Mg": {"effective_coordination_number": 3.93, "oxygen_bond_angstrom": 1.986, "share_of_its_oxygens_on_Si": 0.44, "share_of_its_oxygens_on_Hf": 0.56}, "Th": {"effective_coordination_number": 5.83, "oxygen_bond_angstrom": 2.355, "share_of_its_oxygens_on_Si": 0.5, "share_of_its_oxygens_on_Hf": 0.43}}, "Si_O_Si_bridges": 38, "oxygens_on_one_Si": 19, "O_O_bonds": 0}, "structure_from_the_learned_potentials": {"cell_angstrom": [10.5, 10.5, 29.0], "elements": "O O O O O O Si O Si Si Si O O O O O Si Si Si O O O O O O Si Si Si O O O Si O O O O Si O O O O Si O O O O Si Si O O Si Si O O Si O O O O O Si Si Si Si O O O Si O O O Si O O Hf O O Hf Hf Hf O O O Hf O O O O Hf O O O Hf O O Hf O O O O Hf O Hf O O Hf O O O O O O Hf Hf Hf O Hf Hf O O O Hf Hf O Hf O O O Hf O Hf O O O O O O O O Hf Hf O O Hf O Th Th Th O Th O O Th O O O O Mg O O O O Mg O O Th", "tags": "0100011001001011101011011001110111101000011011110111000011000001101010102222111211211221221221212221112212222111221111111222111212112121212222111111111111111111111111", "positions_angstrom": [[2.609, 7.785, 8.176], [6.283, 8.192, 11.593], [5.663, 5.964, 8.392], [4.306, 8.141, 6.227], [8.296, 1.01, 6.064], [6.186, 1.177, 16.003], [10.03, 2.359, 11.47], [8.242, 5.737, 7.388], [5.286, 4.387, 8.326], [9.858, 8.575, 16.055], [10.488, 8.053, 6.341], [6.395, 3.799, 7.317], [2.741, 1.152, 11.25], [2.153, 3.563, 5.607], [5.301, 3.885, 9.89], [1.228, 9.624, 9.438], [1.395, 7.137, 11.974], [8.825, 5.439, 5.901], [1.266, 8.051, 9.027], [3.838, 4.085, 7.664], [4.208, 1.496, 9.133], [0.969, 5.687, 12.502], [0.274, 1.742, 5.897], [8.631, 6.864, 12.14], [8.663, 2.282, 12.222], [6.728, 1.001, 6.394], [0.624, 3.317, 6.142], [2.35, 3.76, 16.196], [7.775, 6.996, 9.631], [10.263, 0.866, 10.749], [6.477, 1.127, 8.022], [5.459, 0.444, 9.073], [0.454, 8.148, 12.907], [6.046, 0.123, 10.53], [6.389, 5.708, 11.437], [6.797, 8.0, 7.411], [0.988, 3.318, 9.18], [1.538, 8.068, 5.823], [9.853, 0.628, 8.092], [2.889, 5.972, 6.152], [6.051, 10.086, 5.97], [2.098, 1.486, 12.743], [1.488, 1.643, 8.992], [4.785, 4.361, 5.247], [8.686, 8.929, 14.91], [2.444, 3.547, 9.89], [2.933, 1.968, 9.92], [0.346, 0.428, 9.328], [9.567, 6.902, 5.603], [10.255, 3.397, 10.194], [6.866, 9.793, 11.706], [7.387, 6.979, 11.2], [9.976, 4.324, 5.572], [4.895, 9.647, 8.292], [7.15, 6.618, 8.205], [6.222, 2.207, 5.41], [0.75, 2.382, 18.875], [1.138, 7.19, 10.353], [7.487, 4.775, 5.138], [0.604, 3.731, 7.696], [3.409, 4.463, 6.13], [5.507, 8.925, 6.973], [6.265, 3.812, 5.696], [5.476, 4.36, 11.46], [0.797, 2.46, 12.471], [0.049, 7.833, 7.993], [9.284, 1.204, 14.78], [2.859, 7.511, 6.592], [5.083, 4.769, 18.249], [9.984, 9.557, 5.992], [6.778, 10.399, 13.207], [9.77, 0.587, 6.485], [8.802, 3.714, 21.848], [1.809, 8.965, 21.855], [7.053, 10.378, 22.333], [3.553, 1.319, 23.862], [0.014, 4.845, 20.222], [7.292, 5.049, 16.067], [1.784, 4.033, 19.663], [5.304, 2.466, 23.436], [8.423, 9.61, 11.4], [5.928, 6.698, 16.736], [3.558, 9.01, 23.813], [3.318, 6.322, 18.026], [0.883, 3.179, 15.915], [1.806, 6.243, 22.045], [7.055, 6.569, 23.857], [0.478, 9.743, 15.714], [7.054, 5.128, 22.332], [1.805, 3.715, 21.85], [8.522, 4.228, 14.551], [5.307, 3.712, 21.849], [3.554, 10.378, 22.336], [4.81, 7.64, 14.189], [8.804, 8.962, 21.851], [4.169, 3.907, 14.03], [0.056, 6.569, 23.859], [5.303, 0.991, 22.047], [7.055, 1.32, 23.858], [7.69, 6.608, 14.944], [4.245, 0.834, 16.72], [2.302, 0.528, 17.573], [8.803, 2.466, 23.433], [3.556, 3.76, 23.807], [3.555, 4.902, 20.237], [1.807, 7.714, 23.437], [1.805, 0.992, 22.047], [0.054, 1.32, 23.86], [3.556, 6.567, 23.858], [3.555, 10.153, 20.159], [1.59, 0.12, 13.384], [3.108, 2.437, 19.93], [0.054, 10.379, 22.336], [3.555, 5.128, 22.331], [7.097, 1.744, 17.958], [7.12, 5.456, 20.279], [5.002, 3.341, 19.702], [6.249, 6.384, 18.706], [7.19, 8.073, 19.305], [9.842, 7.644, 19.85], [4.186, 5.024, 12.265], [5.305, 7.715, 23.433], [1.805, 2.465, 23.435], [0.054, 9.011, 23.811], [5.37, 9.333, 19.57], [4.589, 7.452, 19.195], [6.939, 2.956, 19.457], [8.804, 0.99, 22.045], [1.969, 0.836, 19.493], [5.303, 8.963, 21.848], [8.989, 5.924, 19.672], [8.778, 0.661, 18.204], [5.305, 6.24, 22.043], [5.041, 1.701, 18.4], [7.052, 9.011, 23.808], [5.837, 4.024, 15.085], [7.055, 3.762, 23.809], [5.851, 3.189, 12.484], [0.052, 3.762, 23.806], [0.054, 5.13, 22.332], [8.805, 7.715, 23.436], [8.805, 6.242, 22.045], [0.305, 10.135, 20.057], [8.806, 9.397, 19.414], [7.04, 10.406, 20.133], [9.709, 5.997, 13.885], [7.336, 2.245, 14.239], [6.222, 8.555, 15.475], [1.805, 6.598, 19.115], [2.522, 8.534, 14.704], [9.225, 8.725, 17.505], [2.789, 4.882, 15.086], [10.395, 1.431, 16.759], [2.382, 4.436, 17.681], [0.094, 7.194, 15.623], [8.151, 5.689, 17.866], [5.388, 9.665, 17.604], [4.677, 7.014, 12.384], [3.538, 2.652, 16.021], [4.066, 9.972, 15.248], [8.042, 2.979, 16.712], [2.868, 7.67, 12.343], [1.209, 8.063, 20.18], [3.254, 2.291, 13.456], [2.968, 7.531, 16.549], [9.706, 10.083, 13.219]]}, "structure_after_r2SCAN": {"cell_angstrom": [10.5, 10.5, 29.0], "elements": "O O O O O O Si O Si Si Si O O O O O Si Si Si O O O O O O Si Si Si O O O Si O O O O Si O O O O Si O O O O Si Si O O Si Si O O Si O O O O O Si Si Si Si O O O Si O O O Si O O Hf O O Hf Hf Hf O O O Hf O O O O Hf O O O Hf O O Hf O O O O Hf O Hf O O Hf O O O O O O Hf Hf Hf O Hf Hf O O O Hf Hf O Hf O O O Hf O Hf O O O O O O O O Hf Hf O O Hf O Th Th Th O Th O O Th O O O O Mg O O O O Mg O O Th", "tags": "0100011001001011101011011001110111101000011011110111000011000001101010102222111211211221221221212221112212222111221111111222111212112121212222111111111111111111111111", "positions_angstrom": [[2.609, 7.785, 8.176], [6.217, 8.241, 11.477], [5.663, 5.964, 8.392], [4.306, 8.141, 6.227], [8.296, 1.01, 6.064], [6.047, 1.175, 15.904], [10.106, 2.368, 11.494], [8.242, 5.737, 7.388], [5.286, 4.387, 8.326], [9.895, 8.589, 16.012], [10.488, 8.053, 6.341], [6.395, 3.799, 7.317], [2.826, 1.11, 11.159], [2.153, 3.563, 5.607], [5.295, 3.868, 9.868], [1.233, 9.619, 9.423], [1.251, 7.028, 11.935], [8.825, 5.439, 5.901], [1.258, 8.043, 9.03], [3.838, 4.085, 7.664], [4.18, 1.517, 8.998], [0.731, 5.605, 12.432], [0.274, 1.742, 5.897], [8.52, 6.904, 12.127], [8.795, 2.219, 12.323], [6.728, 1.001, 6.394], [0.624, 3.317, 6.142], [2.086, 3.785, 16.164], [7.772, 6.972, 9.626], [10.309, 0.874, 10.753], [6.477, 1.127, 8.022], [5.43, 0.466, 9.06], [0.386, 8.101, 12.87], [5.975, 0.194, 10.535], [6.237, 5.772, 11.401], [6.797, 8.0, 7.411], [0.971, 3.313, 9.184], [1.538, 8.068, 5.823], [9.853, 0.628, 8.092], [2.889, 5.972, 6.152], [6.051, 10.086, 5.97], [2.169, 1.422, 12.651], [1.479, 1.641, 8.957], [4.785, 4.361, 5.247], [8.697, 8.854, 14.888], [2.435, 3.545, 9.863], [2.943, 1.973, 9.854], [0.351, 0.425, 9.33], [9.567, 6.902, 5.603], [10.229, 3.385, 10.181], [6.825, 9.815, 11.66], [7.297, 7.003, 11.172], [9.976, 4.324, 5.572], [4.895, 9.647, 8.292], [7.15, 6.618, 8.205], [6.222, 2.207, 5.41], [0.61, 2.407, 18.844], [1.049, 7.135, 10.302], [7.487, 4.775, 5.138], [0.604, 3.731, 7.696], [3.409, 4.463, 6.13], [5.507, 8.925, 6.973], [6.265, 3.812, 5.696], [5.449, 4.327, 11.456], [0.962, 2.509, 12.367], [0.049, 7.833, 7.993], [9.125, 1.121, 14.843], [2.859, 7.511, 6.592], [4.951, 4.892, 18.153], [9.984, 9.557, 5.992], [6.748, 10.323, 13.195], [9.77, 0.587, 6.485], [8.636, 3.84, 21.767], [1.643, 9.091, 21.774], [6.887, 10.504, 22.252], [3.387, 1.445, 23.781], [-0.105, 4.983, 20.126], [7.023, 5.169, 16.0], [1.596, 4.043, 19.603], [5.138, 2.592, 23.355], [8.38, 9.686, 11.317], [5.798, 6.839, 16.642], [3.392, 9.136, 23.732], [3.137, 6.412, 18.001], [0.666, 3.083, 15.956], [1.64, 6.369, 21.964], [6.889, 6.695, 23.776], [0.517, 9.692, 15.482], [6.888, 5.254, 22.251], [1.639, 3.841, 21.77], [8.344, 4.295, 14.528], [5.142, 3.838, 21.768], [3.388, 10.504, 22.256], [4.728, 7.713, 14.046], [8.638, 9.089, 21.77], [3.915, 3.899, 14.033], [-0.11, 6.695, 23.779], [5.137, 1.117, 21.967], [6.889, 1.446, 23.777], [7.475, 6.68, 14.799], [4.108, 0.88, 16.627], [2.159, 0.558, 17.543], [8.638, 2.592, 23.352], [3.39, 3.887, 23.726], [3.347, 5.025, 20.11], [1.641, 7.84, 23.356], [1.639, 1.119, 21.966], [-0.112, 1.447, 23.779], [3.39, 6.693, 23.777], [3.426, 10.255, 20.097], [1.536, 0.081, 13.218], [2.974, 2.514, 19.918], [-0.111, 10.506, 22.255], [3.389, 5.254, 22.251], [6.896, 1.891, 17.921], [6.964, 5.63, 20.192], [4.833, 3.475, 19.625], [6.104, 6.519, 18.608], [7.06, 8.258, 19.033], [9.62, 7.764, 19.747], [4.104, 4.909, 12.216], [5.139, 7.841, 23.352], [1.639, 2.592, 23.354], [-0.112, 9.137, 23.73], [5.213, 9.419, 19.502], [4.456, 7.552, 19.138], [6.758, 3.056, 19.453], [8.638, 1.116, 21.964], [1.856, 0.91, 19.478], [5.137, 9.089, 21.768], [8.842, 6.015, 19.567], [8.574, 0.824, 18.19], [5.139, 6.366, 21.962], [4.85, 1.882, 18.271], [6.886, 9.138, 23.727], [5.6, 4.139, 14.959], [6.889, 3.888, 23.729], [5.964, 3.162, 12.391], [-0.114, 3.888, 23.726], [-0.112, 5.256, 22.252], [8.639, 7.841, 23.356], [8.64, 6.368, 21.965], [0.144, 10.254, 19.994], [8.634, 9.551, 19.38], [6.862, 10.504, 20.091], [9.533, 6.07, 13.93], [7.249, 2.323, 14.266], [6.118, 8.68, 15.344], [1.63, 6.887, 18.975], [2.492, 8.482, 14.568], [9.442, 9.11, 17.452], [2.455, 4.853, 14.968], [10.348, 1.208, 16.787], [2.158, 4.532, 17.618], [0.022, 7.139, 15.714], [8.007, 5.801, 17.762], [5.185, 9.807, 17.557], [4.605, 6.949, 12.298], [3.32, 2.725, 15.959], [3.95, 10.013, 15.154], [7.592, 3.19, 16.638], [2.76, 7.482, 12.262], [0.98, 8.236, 20.095], [3.366, 2.123, 13.411], [2.942, 7.517, 16.417], [9.641, 10.09, 13.208]]}, "run_times": ["melt and quench of 2 cells with the learned potential PET-MAD, 64 runs (166 atoms): 3,061 to 6,061 s each on 4 vCPUs (AMD EPYC, Intel Xeon).", "r²SCAN relaxation, 127 runs (166 atoms): 162 to 914 s each on 16 vCPUs (AMD EPYC, Intel Xeon).", "HSE06 single point, 4 runs (166 atoms): 492 to 948 s each on 16 vCPUs (AMD EPYC, Intel Xeon)."]}